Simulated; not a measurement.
{"material": "amorphous Ta₄₁Zr₂₉Hf₂₄Y₆ oxide", "family": "amorphous high-κ oxides", "design": {"base": "Ta", "second": "Zr", "second_percent": 29, "third": "Y", "third_percent": 6, "fourth": "Hf", "fourth_percent": 24, "nitrogen": 0}, "nominal_atomic_percent": {"Hf": 7.56, "O": 68.5, "Ta": 12.91, "Y": 1.89, "Zr": 9.13}, "method": "One cell of this glass, which learned potentials quenched from the melt and DFT then relaxed. One cell's values scatter about the glass's. Springs kept the hot anions from pairing. So fast a quench leaves more disorder than a real glass has, and the composition may really crystallise or unmix. VASP then calculated the cells in r²SCAN+rVV10 at one k-point, without spin. A cell counts as relaxed if no force is over 0.15 eV/Å. A learned potential proposes how the ions follow a strain or a field, and directions in which it slides are pinned. That can leave one cell's modulus a fifth too high. The moduli are Voigt's averages, an upper bound. Neighbours are counted within 1.32 times the cation's usual distance to its three nearest anions, and their means are over the cations. The mean bond length averages each kind of bond's median. The formation energy is from the elements' crystals and molecules, whose runs had their own cutoff and k-meshes, with no correction. The electrons' responses are plain r²SCAN's. The spectrum is of independent electrons on a finer mesh, with the empty bands raised by HSE06's shift. Tauc's line is fitted where α is 30,000 to 200,000 per cm, and no gap is given where it ends well below the cells' lowest transitions. The index is at 633 nm, from ε∞ in a finite field, with that spectrum's dispersion.", "check_against_measurements": {"summary": "Against measurements on dense films and bulk glasses of oxides and oxynitrides, this method's mean error, and its root-mean-square error in a change, were: density 1% low and 5% (45 cases); Young's modulus 18% low and 21% (29 cases); index 1% high and 3% (34 cases); dielectric constant κ 3% low and 37% (76 cases); Tauc gap 13% low and 23% (31 cases, and 1 with no value). Over amorphous materials of all sorts, they were 1% high and 2% for 50 bond lengths, and 1% high and 13% for 53 coordination numbers. No formation energy or thermal conductivity was compared.", "properties": {"density": {"bar": "met", "least_change_taken_as_resolved": "12%"}, "Young's modulus": {"bar": "missed, with an error in a change of 21% (23% among films), against a bar of 11% and 64% for predicting no change", "least_change_taken_as_resolved": "26%"}, "refractive index": {"bar": "missed, with an error in a change of 4.1% among films, against a bar of 3.5% and 19% for predicting no change", "least_change_taken_as_resolved": "7%"}, "dielectric constant κ": {"bar": "missed, with an error in a change of 37% (45% among films), against a bar of 15% and 90% for predicting no change", "least_change_taken_as_resolved": "57%"}, "Tauc gap": {"bar": "missed, with an error in a change of 23%, against a bar of 9% and 39% for predicting no change", "least_change_taken_as_resolved": "26%"}, "mean bond length": {"bar": "missed, with an error in a change of 2.7% among films, against a bar of 2% and 22% for predicting no change", "least_change_taken_as_resolved": "4%"}, "mean coordination number": {"bar": "missed, with an error in a change of 13% (15% among films), against a bar of 10% and 69% for predicting no change", "least_change_taken_as_resolved": "17%"}}}, "atoms_in_the_cell": {"Hf": 8, "O": 70, "Ta": 13, "Y": 1, "Zr": 10}, "density_g_per_cm3": 7.523, "youngs_modulus_gpa": 123.47, "mean_coordination": 6.312, "mean_bond_length_angstrom": 2.081, "formation_energy_ev_per_atom": -3.406, "bulk_modulus_gpa": 119.246, "shear_modulus_gpa": 46.507, "failures": [], "structure_from_the_learned_potential": {"cubic_cell_side_angstrom": 11.048, "positions_angstrom": {"Hf": [[1.247, 10.301, 7.988], [8.025, 5.035, 9.062], [3.916, 1.364, 9.905], [6.25, 7.222, 2.899], [10.007, 4.228, 5.821], [1.098, 1.953, 5.265], [7.505, 4.356, 3.303], [6.241, 7.857, 9.091]], "O": [[7.962, 7.185, 6.527], [2.939, 9.892, 2.651], [6.119, 3.031, 3.896], [3.691, 9.652, 6.033], [4.457, 7.359, 10.063], [8.465, 4.798, 7.151], [10.722, 4.635, 1.454], [4.277, 3.91, 0.147], [11.029, 0.229, 9.261], [2.333, 1.994, 10.977], [10.724, 7.09, 0.882], [10.836, 6.139, 6.501], [9.643, 4.863, 3.749], [10.474, 2.392, 4.209], [7.029, 8.989, 2.374], [0.959, 4.039, 5.358], [8.309, 7.26, 9.142], [3.599, 10.741, 0.297], [2.028, 5.159, 0.568], [7.481, 9.465, 8.143], [6.911, 4.318, 10.728], [5.471, 7.638, 7.224], [9.932, 1.928, 0.412], [8.264, 3.096, 1.923], [9.474, 5.571, 10.407], [6.113, 5.252, 2.07], [5.97, 1.507, 10.322], [1.226, 6.273, 3.06], [8.526, 0.687, 9.745], [3.343, 3.958, 3.002], [8.206, 3.358, 5.113], [7.545, 1.189, 7.149], [7.069, 5.985, 4.394], [0.305, 3.679, 9.757], [2.922, 7.785, 4.314], [9.426, 10.412, 2.546], [2.492, 0.933, 3.909], [0.875, 6.343, 9.151], [5.229, 1.281, 5.515], [5.561, 8.204, 4.484], [4.393, 7.109, 1.967], [4.651, 5.808, 5.48], [5.372, 9.696, 9.56], [5.522, 0.407, 2.998], [3.876, 1.821, 1.781], [9.098, 9.097, 11.004], [0.263, 11.023, 4.725], [5.883, 3.576, 6.759], [3.215, 2.9, 5.52], [2.343, 8.422, 0.357], [2.86, 10.848, 9.079], [10.605, 8.597, 8.146], [2.598, 6.713, 6.63], [1.749, 0.656, 6.678], [8.442, 6.523, 1.911], [1.101, 8.96, 6.296], [3.445, 2.879, 8.55], [2.249, 8.56, 8.647], [0.817, 8.964, 3.379], [8.61, 3.112, 9.318], [1.287, 2.344, 2.084], [6.207, 5.74, 8.611], [6.813, 7.193, 0.068], [9.764, 7.7, 3.828], [7.836, 0.536, 4.367], [4.977, 0.953, 8.026], [9.261, 9.526, 5.759], [7.75, 0.52, 1.09], [10.574, 2.574, 7.003], [0.719, 10.885, 1.049]], "Ta": [[2.755, 3.477, 1.217], [10.385, 6.334, 2.697], [0.977, 7.243, 7.41], [7.185, 10.805, 2.693], [4.249, 7.886, 5.766], [8.88, 8.533, 7.292], [2.395, 0.434, 1.642], [3.442, 9.084, 10.061], [4.391, 2.485, 7.003], [7.096, 1.85, 5.48], [8.79, 7.285, 0.129], [10.226, 9.614, 4.039], [0.391, 5.305, 10.63]], "Y": [[2.598, 5.279, 4.725]], "Zr": [[6.439, 5.728, 6.41], [4.331, 2.099, 3.732], [5.365, 5.579, 0.233], [9.846, 10.929, 0.325], [7.726, 2.386, 0.019], [10.361, 2.884, 2.277], [10.312, 2.116, 8.957], [2.502, 7.844, 2.279], [2.171, 9.979, 4.717], [6.751, 0.236, 8.808]]}}, "structure_relaxed_by_dft": {"cubic_cell_side_angstrom": 10.921, "positions_angstrom": {"Hf": [[1.462, 10.383, 7.555], [7.937, 4.963, 9.076], [3.8, 1.623, 9.973], [6.247, 7.173, 2.758], [9.951, 4.052, 5.807], [1.248, 1.903, 4.724], [7.432, 4.327, 3.205], [6.135, 7.696, 8.978]], "O": [[7.654, 7.129, 6.514], [2.723, 9.494, 2.339], [6.167, 2.828, 3.629], [3.412, 9.498, 5.873], [4.377, 7.19, 9.918], [8.479, 4.729, 7.205], [0.547, 4.199, 1.282], [3.941, 3.725, 10.833], [0.086, 0.331, 8.632], [1.954, 1.897, 0.038], [10.741, 6.893, 1.048], [10.786, 5.944, 6.374], [9.662, 4.83, 3.557], [10.181, 2.341, 4.229], [6.912, 8.933, 2.089], [0.983, 3.878, 5.183], [8.247, 7.111, 9.086], [3.514, 10.654, 0.228], [2.396, 5.573, 0.564], [7.417, 9.342, 8.269], [6.631, 4.213, 10.493], [5.151, 8.004, 7.29], [9.941, 1.872, 0.504], [8.361, 3.456, 1.682], [9.503, 5.495, 10.412], [6.048, 5.17, 2.001], [5.839, 1.508, 10.367], [1.204, 5.996, 3.155], [8.285, 0.539, 10.001], [3.377, 4.039, 2.779], [7.905, 3.548, 5.184], [7.397, 1.2, 7.239], [7.039, 5.954, 4.273], [0.64, 3.865, 9.656], [2.997, 7.597, 4.042], [9.188, 10.126, 2.823], [2.716, 0.614, 3.698], [1.027, 6.412, 9.002], [5.08, 1.137, 5.405], [5.609, 8.234, 4.353], [4.405, 6.996, 1.785], [4.741, 5.82, 5.481], [5.302, 9.552, 9.586], [5.24, 0.252, 2.866], [3.729, 1.87, 1.568], [9.199, 8.935, 10.916], [0.444, 10.864, 4.583], [5.596, 3.319, 6.569], [3.254, 2.928, 5.1], [2.22, 8.302, 0.138], [2.796, 10.858, 8.946], [10.447, 8.352, 8.002], [2.596, 6.712, 6.409], [2.181, 1.065, 6.461], [8.425, 6.669, 2.068], [0.848, 8.839, 5.951], [3.18, 2.854, 8.388], [2.234, 8.6, 8.297], [0.501, 8.456, 3.227], [8.669, 3.066, 9.363], [1.328, 2.19, 2.555], [6.184, 5.684, 8.273], [6.76, 6.954, 0.093], [9.448, 7.578, 4.373], [7.533, 0.491, 4.522], [4.846, 0.992, 8.077], [9.033, 9.663, 5.928], [7.712, 0.816, 1.546], [10.438, 2.709, 7.16], [0.563, 10.733, 1.218]], "Ta": [[2.458, 3.522, 1.206], [10.325, 6.604, 2.999], [0.961, 7.191, 7.218], [6.961, 10.639, 2.86], [4.32, 7.779, 5.665], [8.7, 8.391, 7.307], [2.312, 0.362, 1.613], [3.356, 9.075, 9.821], [3.941, 2.165, 6.85], [6.846, 1.891, 5.624], [8.723, 7.177, 0.2], [10.07, 9.446, 4.343], [0.617, 5.489, 10.541]], "Y": [[2.658, 5.175, 4.69]], "Zr": [[6.602, 5.292, 6.231], [4.346, 2.059, 3.512], [5.002, 5.509, 0.239], [9.513, 10.777, 0.75], [7.614, 2.394, 0.058], [10.275, 2.966, 2.296], [10.51, 2.209, 9.077], [2.433, 7.437, 1.978], [2.189, 9.552, 4.339], [6.597, 0.2, 8.878]]}}, "run_times": ["melt and quench on the learned potential PET-MAD-S 1.6 (with VASP's single points, to correct its pressure), 6 runs (98 to 102 atoms): 6,001 to 6,457 s each on 4 vCPUs (AMD EPYC).", "r²SCAN+rVV10 relaxation in VASP, 6 runs (98 to 102 atoms): 452 to 2,292 s each on 16 vCPUs (AMD EPYC).", "r²SCAN response to a field in VASP, 4 runs (98 to 102 atoms): 874 to 2,245 s each on 16 vCPUs (AMD EPYC, Intel Xeon).", "r²SCAN+rVV10 force constants in VASP, 4 runs (98 to 102 atoms): 384 to 741 s each on 16 vCPUs (AMD EPYC, Intel Xeon).", "r²SCAN+rVV10 elastic constants in VASP, 6 runs (98 to 102 atoms): 531 to 1,537 s each on 16 vCPUs (AMD EPYC).", "HSE06 levels in VASP, 4 runs (98 to 102 atoms): 188 to 334 s each on 16 vCPUs (AMD EPYC, Intel Xeon).", "r²SCAN optical spectrum in VASP, 4 runs (98 to 102 atoms): 578 to 980 s each on 16 vCPUs (AMD EPYC, Intel Xeon)."]}